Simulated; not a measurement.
{"formula": "SrLaGe3", "space_group": "Cmcm", "property": "relaxed structure and formation energy", "method": {"name": "r²SCAN", "program": "dft", "known_error": "On alloys and other crystals with few anions or none in our tests, it missed measured formation enthalpies by 0.05 eV per atom and volumes by 1.5% on average. Its competing phases and elements may have used any of our builds. Put on one zero, their energies agreed within 0.13 meV per atom in nine of ten, but about one magnetic run in fifty ended in another state."}, "notes": ["A learned potential took the relaxation's first steps, and DFT finished it. No distortion of lower symmetry was looked for, except any that an order of spins or orbitals brings, so the crystal may be unstable against one.", "The hull is built from a list of measured and predicted phases of these elements, in the same method. Most of those were relaxed by a learned potential and then loosely by DFT, which in a few left the potential's cell as it was.", "The states at the Fermi level are averaged over about 0.1 eV.", "A label such as Ge1 counts that element's sites, in the structure's order.", "The formation energy is relative to fcc Sr (ferromagnetic in r²SCAN, unlike the real metal; the moments lower that metal by about 8 meV per Sr atom), double hcp La and diamond Ge.", "Our list of phases has no other structure of this formula, so none was compared."], "structure": {"cell": {"a": 4.543, "b": 27.383, "c": 4.173}, "sites": [["Sr", "4c", 0, 0.202, 0.25], ["La", "4c", 0, 0.9291, 0.25], ["Ge", "4c", 0, 0.3255, 0.25], ["Ge", "4c", 0, 0.5253, 0.25], ["Ge", "4c", 0, 0.6193, 0.25]], "relaxed_in": "r²SCAN", "before_relaxation": {"source": "a calculated one from the Alexandria database", "space_group": "Cmcm", "cell": {"a": 4.503, "b": 27.815, "c": 4.202}, "sites": [["Sr", "4c", 0, 0.2025, 0.25], ["La", "4c", 0, 0.9286, 0.25], ["Ge", "4c", 0, 0.3257, 0.25], ["Ge", "4c", 0, 0.5255, 0.25], ["Ge", "4c", 0, 0.619, 0.25]]}}, "values": {"formation_energy_eV_per_atom": -0.686, "energy_above_hull_meV_per_atom": 77, "cohesive_energy_eV_per_atom": 4.16, "band_gap_eV": 0.0, "states_at_fermi_level_per_eV_per_atom": 0.47, "unenhanced_sommerfeld_coefficient_mJ_per_K2_per_mol_of_atoms": 1.12, "density_g_per_cm3": 5.69, "volume_Å3_per_atom": 25.96, "magnetic_order": "none", "dimensions_of_bonding": 3, "is_polar": false, "nearest_neighbours_Å": {"Ge–Ge": 2.5, "Sr–Ge": 3.17, "La–Ge": 3.33}, "neighbours": {"Sr": "7 Ge (4 at 3.17, 2 at 3.21 and 1 at 3.38 Å) and 6 Sr (4 at 4.05 and 2 at 4.17 Å)", "La": "12 Ge at 3.33 to 3.63 Å", "Ge1": "2 Ge at 2.58 Å (108° apart), 5 Sr (4 at 3.17 and 1 at 3.38 Å) and 2 La at 3.63 Å", "Ge2": "3 Ge (2 at 2.50 and 1 at 2.58 Å) and 6 La (4 at 3.33 and 2 at 3.48 Å)", "Ge3": "3 Ge at 2.58 Å, 2 Sr at 3.21 Å and 4 La at 3.36 Å"}, "lowest_mixture_of_other_formulas": [{"formula": "La3Ge5", "space_group": "Fdd2", "share_of_atoms": 0.533, "formation_energy_eV_per_atom": -0.855, "structure_is_from": "the Materials Project"}, {"formula": "SrGe", "space_group": "Cmcm", "share_of_atoms": 0.267, "formation_energy_eV_per_atom": -0.721, "structure_is_from": "the Materials Project"}, {"formula": "SrGe2", "space_group": "P-3m1", "share_of_atoms": 0.2, "formation_energy_eV_per_atom": -0.572, "structure_is_from": "the Materials Project"}], "energy_above_that_mixture_meV_per_atom": 77}, "notes_on_the_results": {"notes": ["No moments survive from a start with parallel spins."]}, "run_times": {"relaxation_and_ground_state": ["The learned potential PET-MAD, first guess at the structure, which DFT may not use (10 atoms): 18 s on 4 vCPUs (AMD EPYC).", "r²SCAN single point, 4 runs (10 atoms): from 10 s (120 k-points, light settings) to 26 s (336 k-points) on 4 vCPUs (AMD EPYC), summing to 69 s.", "r²SCAN relaxation, 2 runs (10 atoms): 10 s (144 k-points, 5 steps) and 24 s (336 k-points, 6 steps) on 16 vCPUs (AMD EPYC).", "r²SCAN single point with band energies (10 atoms, 168 k-points, bands at 168 k-points): 16 s on 16 vCPUs (AMD EPYC).", "Together these used 19 vCPU-minutes."]}}